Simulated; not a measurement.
{"formula": "BaB2S4", "space_group": "P2_1/c", "property": "electric field gradients and quadrupole couplings", "method": {"name": "r²SCAN", "program": "dft", "known_error": "In our tests on 74 crystals, 83 quadrupole couplings of various elements lay typically 10% from the measured ones, and within 25% four times in five, though small ones can be far off."}, "notes": ["The gradients are for atoms at rest. Vzz is the tensor's principal value of largest size. A coupling is the size of eQVzz/h, for the isotope's tabulated quadrupole moment Q (Stone, IAEA, INDC(NDS)-0833, 2021). A site's number counts its element's sites in the structure's order.", "The remaining notes are on the crystal's structure and ground state.", "The gap in r²SCAN is typically 20 to 30% too narrow, by our tests."], "caution": "Some of these results are doubtful; see the notes after them.", "values": {"sites": {"Ba": {"Vzz_1e21_V_per_m2": -5.69, "asymmetry": 0.78, "isotope": "137Ba", "quadrupole_coupling_size_MHz": 32.5, "highest_NQR_line_MHz": 17.8}, "B1": {"Vzz_1e21_V_per_m2": -0.148, "asymmetry": 0.86, "Vzz_axis": "at 21° to its shortest bond (to S)", "isotope": "11B", "quadrupole_coupling_size_MHz": 0.145, "highest_NQR_line_MHz": 0.081}, "B2": {"Vzz_1e21_V_per_m2": 0.51, "asymmetry": 0.74, "Vzz_axis": "at 89° to its shortest bond (to S)", "isotope": "11B", "quadrupole_coupling_size_MHz": 0.501, "highest_NQR_line_MHz": 0.272}, "S1": {"Vzz_1e21_V_per_m2": -13.2, "asymmetry": 0.82, "isotope": "33S", "quadrupole_coupling_size_MHz": 22.1, "highest_NQR_line_MHz": 12.2}, "S2": {"Vzz_1e21_V_per_m2": -12.4, "asymmetry": 0.52, "isotope": "33S", "quadrupole_coupling_size_MHz": 20.7, "highest_NQR_line_MHz": 10.8}, "S3": {"Vzz_1e21_V_per_m2": -11.9, "asymmetry": 0.9, "isotope": "33S", "quadrupole_coupling_size_MHz": 20.0, "highest_NQR_line_MHz": 11.3}, "S4": {"Vzz_1e21_V_per_m2": -13.4, "asymmetry": 0.78, "isotope": "33S", "quadrupole_coupling_size_MHz": 22.5, "highest_NQR_line_MHz": 12.4}}}, "structure": {"cell": {"a": 6.811, "b": 14.491, "c": 6.16, "beta": 110.57}, "sites": [["Ba", "4e", 0.1889, 0.1027, 0.316], ["B", "4e", 0.2748, 0.7296, 0.8087], ["B", "4e", 0.4625, 0.5848, 0.5594], ["S", "4e", 0.0987, 0.7354, 0.9959], ["S", "4e", 0.2813, 0.0093, 0.8503], ["S", "4e", 0.3611, 0.603, 0.8096], ["S", "4e", 0.4782, 0.1951, 0.0686]], "relaxed_in": "r²SCAN", "starting_structure": "a guess, made by putting other elements into another crystal's structure, and relaxing or resizing it with learned potentials"}, "ground_state": {"method": "r²SCAN", "program": "dft", "energy_above_hull_meV_per_atom": 12, "magnetic_order": "none"}, "notes_on_the_results": {"notes": ["By Löwdin's projections, B1's p orbital along the axis of Vzz holds 0.78 electrons, and the two across it 0.77 each on average; B2's p orbital along the axis of Vzz holds 0.74 electrons, and the two across it 0.78 each on average. These counts move charge from anions to cations, so they compare only between sites with like neighbours, and to about 0.03 electron. In our tests an imbalance of under 0.2 electron followed the gradient poorly.", "Where the asymmetry is near 1, Vzz's sign and axis say little.", "The remaining notes are on the crystal's structure and ground state.", "The crystal lies 12 meV per atom above another structure of this formula, a measured one (COD 1510637) in space group Cc."]}, "run_times": {"this_property": ["r²SCAN single point with electric field gradients (28 atoms, 72 k-points): 12 s on 16 vCPUs (AMD EPYC).", "r²SCAN single point (28 atoms, 72 k-points): 18 s on 16 vCPUs (AMD EPYC).", "Together these used 8.0 vCPU-minutes."]}}